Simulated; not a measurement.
{"formula": "GaTe", "space_group": "C2/m", "property": "a structure, formation energy and energy above competing phases from up to four learned potentials", "method": {"name": "a look by learned potentials, starting from the crystal as relaxed in r²SCAN+rVV10", "program": "UPET 0.3.1; MACE 0.3.16; ASE 3.30", "run_in": "the learned potential PET-MAD", "as_run": ["Learned potentials relaxed the crystal again, with its symmetry kept, so the structure and all values here come from their relaxations and not from DFT's. They give no moments and no gap. This is PET-MAD's structure."], "in_general": "Up to four learned potentials, and not DFT, relax the crystal, its elements and its likeliest competing phases: PET-MAD 1.6 and PET-OMATPES, which learned r²SCAN, and PET-OMat and MACE-MPA-0, which learned PBE. The first that suits it gives the values. None has dispersion or tells magnetic orders apart. For nine in ten dense, nonmagnetic crystals, volume was within 1% of r²SCAN's, and energy above competing phases within 25 meV per atom. ASE relaxes each structure, and our own scripts compare their energies. A gas is taken as a solid, with a fixed correction to r²SCAN's gas in the potentials that learned that functional.", "caveats": ["This crystal's bonds form no network in three dimensions. If its parts are held together only weakly, the volume can be far off, since the energy then changes little with the gaps between them and no potential has dispersion."]}, "notes": ["potential | learned from | space group | volume (Å³ per atom) | formation energy (eV per atom) | height above the lowest mixture (meV per atom) | height above the formula's lowest other listed structure (meV per atom)", "This crystal's bonds form no network in three dimensions. If its parts are held together only weakly, the volume can be far off, since the energy then changes little with the gaps between them and no potential has dispersion.", "Fixed settings of the potentials' relaxations of a crystal and its competing phases, unless a run says otherwise: BFGS moves the atoms and the cell together, in steps of up to 0.15 Å, until the forces are under 0.003 eV/Å or ten energies in a row lie within 0.04 meV per atom. It stops after 300 steps, or fewer in a cell of over 20 atoms, and has then settled only if its energy moved by under 2 meV per atom in the last fifth of those steps."], "values": {"volume_in_a_learned_potential_at_its_own_relaxed_structure_in_Å³_per_atom": 31.65, "formation_energy_in_a_learned_potential_at_its_own_relaxed_structures_in_eV_per_atom": -0.462, "energy_above_competing_phases_in_a_learned_potential_at_its_own_relaxed_structures_in_meV_per_atom": -103}, "structure": {"cell": {"a": 17.595, "b": 4.084, "c": 10.542, "beta": 105.27}, "sites": [["Ga", "4i", 0.0629, 0, 0.0825], ["Ga", "4i", 0.2604, 0, 0.6987], ["Ga", "4i", 0.3623, 0, 0.5829], ["Te", "4i", 0.0409, 0, 0.3254], ["Te", "4i", 0.3395, 0, 0.3248], ["Te", "4i", 0.345, 0, 0.9481]], "relaxed_in": "r²SCAN+rVV10", "starting_structure": "a measured one from the Crystallography Open Database"}, "notes_on_the_results": {"notes": ["Learned potentials relaxed the crystal again, with its symmetry kept, so the structure and all values here come from their relaxations and not from DFT's. They give no moments and no gap. This is PET-MAD's structure.", "Relaxed GaTe: space group C2/m, 12 atoms in the primitive cell, 31.65 Å³ per atom, 5.18 g/cm³", "{\"group\": \"C2/m\", \"cell\": {\"a\": 18.051, \"b\": 4.091, \"c\": 10.752, \"beta\": 106.94}, \"sites\": [[\"Ga\", \"4i\", 0.0625, 0, 0.0824], [\"Ga\", \"4i\", 0.2622, 0, 0.6963], [\"Ga\", \"4i\", 0.3623, 0, 0.5873], [\"Te\", \"4i\", 0.0417, 0, 0.3216], [\"Te\", \"4i\", 0.3366, 0, 0.3313], [\"Te\", \"4i\", 0.3467, 0, 0.9451]]}", "Neighbours: Ga1 has 1 Ga at 2.43 Å and 3 Te (2 at 2.69 and 1 at 2.71 Å) [GaTe₃, with angles of 99 and 111°]. Ga2 has 1 Ga at 2.42 Å and 3 Te at 2.67 Å [GaTe₃, with angles of 100 and 106°]. Ga3 has 1 Ga at 2.42 Å and 3 Te (1 at 2.66 and 2 at 2.67 Å) [GaTe₃, with angles of 100 and 106°]. Te1 has 3 Ga (2 at 2.67 and 1 at 2.71 Å). Te2 has 3 Ga (1 at 2.66 and 2 at 2.67 Å). Te3 has 3 Ga (1 at 2.67 and 2 at 2.69 Å).", "The strongest bonds, judged by their lengths, form layers, and the shortest contact between those is Te–Te at 4.21 Å.", "PET-MAD | r²SCAN | C2/m | 31.65 | −0.462 | −103 | −1", "PET-OMat | PBE | C2/m | 34.95 | −0.373 | −83 | −3", "MACE-MPA-0 | PBE | C2/m | 32.57 | −0.384 | −76 | 20", "Each potential's energies are on its own scale. It relaxed the elements too, and the listed phases that were likeliest to compete: 5 compounds of other formulas and 3 other structures of this formula. In PET-MAD the energy above these competing phases is −103 meV per atom, which is the height above the mixture. The crystal lies within 5 meV per atom of the lowest other listed structure in that potential, which counts as a tie.", "PET-OMATPES gave no structure, since the crystal's parts lie further apart than it can feel. Given the above, the following numbers count as no result, and can be far off. PET-OMATPES, which ended with a gap too wide for it to feel across, gave a volume of 32.09 Å³ per atom, a formation energy of −0.452 eV per atom, a height of −93 meV per atom above the lowest mixture and a height of 0 meV per atom above the formula's lowest other listed structure.", "In PET-MAD and PET-OMATPES, the lowest mixture is 85% Ga₇Te₁₀ (from the Materials Project, space group R32) and 15% elemental Ga (space group Cmce), by atoms. In PET-OMat and MACE-MPA-0, it is 55% Ga₄Te₃ (structure by analogy, space group Pnnm) and 45% Ga₇Te₁₀ (from the Materials Project, space group R32), by atoms. In PET-MAD, PET-OMat and PET-OMATPES, the formula's lowest other listed structure is GaTe (structure by analogy, space group R-3m). In MACE-MPA-0, it is GaTe (structure by analogy, space group P-6m2).", "Relaxing the crystal took 29 steps in PET-MAD, 34 steps in PET-OMat and 31 steps in MACE-MPA-0."]}, "run_times": {"this_calculation": ["The learned potentials MACE-MPA-0, PET-MAD, PET-OMat and PET-OMATPES, relaxation in each, 13 runs: from 19 s (4 atoms) to 2.8 min (34 atoms) on 4 vCPUs, summing to 9.1 min."]}}